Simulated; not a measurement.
{"formula": "PdCu4Zn4", "space_group": "I4/mmm", "property": "orbital make-up of the electronic states", "method": {"name": "r²SCAN, with Löwdin's projections of the states", "program": "our DFT code", "known_error": "In our tests on 61 crystals, our DFT code and VASP agreed within 0.05 eV on a centre and 1 point on a share nine times in ten, but another choice of orbitals often changes a share by 10 to 60% of itself, and typically moves a centre by 0.1 eV, or by 0.3 for an early metal's d and 0.7 for a metal's p."}, "notes": ["Our DFT code projects the states on free atoms' orbitals, made orthogonal by Löwdin's method, and our own script averages over energy, so counts and shares are approximate.", "A shell's centre is the mean energy of the middle 80% of its filled states, over all its element's atoms, and its marks are the means around their 10% and 90% points. Its count includes its share of the bonds, so a formally empty shell has one too.", "In our tests against measurement (in arXiv:1505.05245 and arXiv:2007.11150), r²SCAN put the d states of Zn and Cd 1.6 to 3.2 eV too high.", "Energies are from the Fermi level, and states are counted down to −12 eV, or −17 for Zn 3d. A shell may have gaps between its marks, so its centre is a mean and needn't be a level. Weight in a distant band can pull a mark far out, and the centre too.", "Densities of states are of both spins, and are converged to about 5%, except beside narrow peaks and in dips. Those at the Fermi level are averaged over about 0.1 eV, so beside a steep edge they take in its tail."], "caution": "Some of these results are doubtful; see the notes after them.", "structure": {"cell": {"a": 7.924, "c": 3.654}, "sites": [["Pd", "2a", 0, 0, 0], ["Cu", "8i", 0.3401, 0, 0], ["Zn", "8h", 0.3306, 0.3306, 0]], "relaxed_in": "r²SCAN", "starting_structure": "a calculated one from the Alexandria database"}, "values": {"filled_shells": {"Pd 4d": {"electrons_per_atom": 9.6, "centre_eV": -3.46, "lower_mark_eV": -5.7, "upper_mark_eV": -2.0}, "Cu 3d": {"electrons_per_atom": 9.8, "centre_eV": -3.19, "lower_mark_eV": -4.5, "upper_mark_eV": -2.2}, "Zn 3d": {"electrons_per_atom": 10.0, "centre_eV": -7.78, "lower_mark_eV": -8.2, "upper_mark_eV": -7.1}}, "states_at_the_fermi_level_per_eV_per_atom": 0.29, "mean_states_per_eV_per_atom_in_ranges_from_the_fermi_level": {"−1.5 to 0 eV": 0.3, "−0.3 to 0 eV": 0.32, "0 to 0.3 eV": 0.28, "0 to 1.5 eV": 0.25}, "shares_at_the_fermi_level_percent": {"Cu 3d": 14, "Pd 4d": 7, "Zn 3d": 1, "the rest": 77}, "states_at_the_fermi_level_per_eV_per_atom_of_its_element": {"Pd 4d": 0.19, "Cu 3d": 0.093, "Zn 3d": 0.007}}, "ground_state": {"method": "r²SCAN", "program": "our DFT code", "energy_above_hull_meV_per_atom": 35, "magnetic_order": "none"}, "notes_on_the_results": {"notes": ["Within 1.5 eV of the Fermi level the density of states, per eV and atom and averaged over about 0.1 eV, is highest (0.36) at the lower end of that range. Within 1.5 eV of the Fermi level it is lowest (0.20) at the upper end of that range.", "The rest of the states lies in shells that aren't named, such as most elements' outer s, or in no orbital, as between the atoms. At the Fermi level it is so large that the named shells are a poor description. Most metals' empty p shells aren't projected on, so their neighbours' counts and shares take in part of that weight."]}, "run_times": {"this_property": ["Our DFT code, r²SCAN single point with density of states (9 atoms, 11×11×11 k-mesh, 20×20×20 k-mesh for the density of states): 40 s on 16 vCPUs (AMD EPYC)."]}}